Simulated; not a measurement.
{"formula": "MgZnO2", "space_group": "Pna2_1", "property": "elastic stiffness", "method": {"name": "r²SCAN, from the stresses under strains of about 1% with the atoms relaxed, at 0 K", "program": "dft", "known_error": "In our tests of r²SCAN on semiconductors and insulators without moments, the bulk modulus was typically 6% from the measured one (167 crystals), and the shear modulus 4%, mostly too high (57)."}, "notes": ["The constants are the independent ones, in Voigt's notation, with x along a and y in the plane of a and b.", "The first three moduli are a polycrystal's, as Hill's means of Reuss's and Voigt's bounds, and they give the sound speeds and the Debye temperature. The hydrostatic bulk modulus is a single crystal's, in the limit of zero pressure. The minimum conductivity is Cahill's estimate of what vibrations alone would carry in the same solid fully disordered, at high temperature, and isn't the crystal's.", "An elastically stable crystal can still have unstable vibrations.", "The remaining notes are on the crystal's structure and ground state.", "The gap in r²SCAN is typically 20 to 30% too narrow, by our tests."], "structure": {"cell": {"a": 5.644, "b": 6.494, "c": 5.154}, "sites": [["Mg", "4a", 0.0863, 0.1249, 0], ["Zn", "4a", 0.0825, 0.6251, -0.0002], ["O", "4a", 0.083, 0.1232, 0.6164], ["O", "4a", 0.0825, 0.6267, 0.6142]], "relaxed_in": "r²SCAN", "starting_structure": "a calculated one from the Alexandria database"}, "values": {"bulk_modulus_GPa": 137, "shear_modulus_GPa": 46.0, "young_modulus_GPa": 124, "poisson_ratio": 0.35, "elastically_stable": true, "elastic_constants_GPa": {"C11": 206, "C12": 115, "C13": 103, "C22": 203, "C23": 102, "C33": 185, "C44": 47.0, "C55": 46.5, "C66": 44.8}, "density_g_per_cm3": 4.28, "hydrostatic_bulk_modulus_GPa": 136, "bulk_modulus_bounds_GPa": [136, 137], "shear_modulus_bounds_GPa": [45.9, 46.0], "universal_anisotropy_index": 0.02, "bulk_over_shear_modulus": 2.97, "young_moduli_along_x_y_z_GPa": [126, 124, 120], "linear_compressibilities_along_x_y_z_per_TPa": [2.13, 2.22, 2.99], "longitudinal_sound_speed_km_per_s": 6.8, "transverse_sound_speed_km_per_s": 3.28, "mean_sound_speed_km_per_s": 3.68, "debye_temperature_K": 482, "minimum_lattice_thermal_conductivity_W_per_m_K": 1.4}, "ground_state": {"method": "r²SCAN", "program": "dft", "energy_above_hull_meV_per_atom": 52, "magnetic_order": "none"}, "run_times": {"this_property": ["r²SCAN relaxation in a fixed cell for the elastic constants, 6 runs (16 atoms, 96 k-points, 4 steps): 12 to 19 s each on 16 vCPUs (AMD EPYC), summing to 94 s."]}}